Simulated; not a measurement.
{"material": "GaN with compensating vacancies on 2.08% of the cation sites and compensating vacancies on 2.08% of the N sites, stress-free", "series": ["Wurtzites with 1 anion vacancy and 1 cation vacancy, in a cell of 48 formula units, stress-free: the host changes", "GaN with n anion vacancies and n cation vacancies, in a cell of 48 formula units, stress-free: the number n changes"], "method": "Plane-wave PAW DFT in our DFT code, with static nuclei, in a neutral periodic cell of 48 formula units, Ga47N47. Structures were searched with the learned potential PET-MAD, which also proposed the steps, and relaxed on r²SCAN+rVV10's forces at the k-point (¼, ¼, ¼). Values in r²SCAN, PBEsol and LDA are each relaxed again in that functional, on its own lattice, and HSE06's are single points on the r²SCAN+rVV10 structures. Energies, gaps and charges are taken on four k-points that include Γ, after a search for lower electronic states, which also tries spin in the main method, and in the others if the gap is narrow. A gap is between the last filled and the first empty level there, a defect's included. The smooth cutoff is centred at 570 eV, or 510 eV in HSE06. The cell's size and c/a are free, and it keeps its hexagonal shape. Coordinations are Hoppe's effective ones, with their weighted bond lengths. The dopants' and vacancies' sites aren't searched again in the reversed state, so it can differ in energy. Uniform reversal is a climbing elastic band on which the columns of atoms along c are held in step. The atoms are otherwise free. A barrier is its top over the starting state. That top wasn't tested for a second unstable direction, so a lower way may lie beside it. The polarisation is half the charge that a reversal moves along c, by Berry phases. Those phases, and the images' and the reversed state's energies, are at (¼, ¼, ¼). The steepest slope is the field along c at which the band's own path would run downhill throughout. Nothing is relaxed in a field, so it only estimates the intrinsic coercive field. Real films switch by nuclei and moving walls, at lower fields. The free path holds no atoms, and its barrier depends on the cell's size. It was searched with PET-MAD, on which its way between the saddles rests. The other methods have only the saddle that is highest in the main one.", "known_errors": ["The checks against measurements give mean differences, for r²SCAN+rVV10 unless another method is named. Our marks were set beforehand. A value's is in brackets, and changes between compositions or stresses have to be within 50% of their size, with 80% going the right way.", "The polarisation, against the remanent one of AlScN, AlBN, AlYN, AlGdN, GaScN and ZnMgO films: 7% off on 15 values (mark 10%); the changes are 37% off; 6 of 6 go the right way. This met our marks.", "The steepest slope of a uniform reversal's energy against its polarisation, in stress-free cells, against alloy films' coercive fields: 4.0 times as large on 9 values (mark 50%). This missed our marks. In clamped AlScN it's 6 times. Films switch by nuclei and moving walls.", "That slope's relative changes, against those of coercive fields: the changes are 39% off; 12 of 14 go the right way. This met our marks.", "Barriers have no measured values. Other dopants weren't checked, nor the effects of vacancies.", "VASP's r²SCAN+rVV10 differs by 1% on 6 barriers (of 228 meV per formula unit on average).", "In undoped crystals, on 24 barriers (of 409 meV per formula unit on average), the differences from the RPA are 3% for r²SCAN+rVV10, 4% for r²SCAN, 8% for PBEsol, 4% for LDA and 2% for HSE06.", "The free path is searched twice, the second time harder, and the lower sound one is kept. ", "Our DFT code warns that the Berry phases' mesh is coarse, but 2×2×4 k-points changed 7 polarisations by 0.2% at most.", "Another quasi-random arrangement of the dopants changed 12 uniform barriers by 4% on average, and 19 meV per formula unit at most."], "starting_state": {"r²SCAN+rVV10": {"a_A": 3.184, "c_A": 5.186, "c_over_a": 1.629, "mean_u": 0.3787, "least_and_most_buckling_of_a_column_A": [0.35, 0.67], "volume_per_cation_site_A3": 22.76, "by_element": {"Ga": {"coordination": 3.9, "bond_A": 1.938, "bader_charge_e": 1.66}, "N": {"coordination": 3.9, "bond_A": 1.939, "bader_charge_e": -1.66}}}, "gap_eV": {"r²SCAN+rVV10": 0.82, "HSE06": 1.64}}, "uniform_reversal": {"by the layered hexagonal structure": {"motion": "Each buckled layer flattens, and buckles the other way.", "barrier_meV_per_formula_unit": {"r²SCAN+rVV10": 417.7, "r²SCAN": 424.2, "PBEsol": 398.7, "LDA": 414.0, "HSE06": 420.0}, "polarisation_uC_per_cm2": {"r²SCAN+rVV10": 129.0, "r²SCAN": 128.2, "PBEsol": 128.5, "LDA": 131.2}, "steepest_slope_as_a_field_there_and_back_MV_per_cm": {"r²SCAN+rVV10": [39.8, 39.7], "r²SCAN": [39.7, 39.7], "PBEsol": [38.4, 38.5], "LDA": [40.1, 39.9]}, "reversed_state's_energy_meV_per_formula_unit": {"r²SCAN+rVV10": -0.1, "r²SCAN": -0.1, "PBEsol": -0.1, "LDA": -0.1}, "r²SCAN+rVV10": {"anions'_mean_travel_against_the_cations_A": 1.265, "effective_charge_of_an_anion_over_that_travel_e": -2.96, "images": {"charge_switched_uC_per_cm2": [0.0, 6.0, 15.9, 32.4, 58.3, 91.5, 129.0, 166.4, 199.6, 225.5, 242.0, 251.9, 257.9], "energy_meV_per_formula_unit": [0.0, 20.9, 77.0, 162.8, 273.0, 375.5, 418.2, 375.5, 273.1, 162.8, 77.0, 20.8, -0.1], "largest_force_left_eV_per_A": 0.07}}, "top": {"r²SCAN+rVV10": {"a_A": 3.31, "c_A": 4.682, "c_over_a": 1.415, "mean_u": 0.5, "least_and_most_buckling_of_a_column_A": [0.0, 0.0], "volume_per_cation_site_A3": 22.21, "by_element": {"Ga": {"coordination": 3.6, "bond_A": 1.94, "bader_charge_e": 1.7}, "N": {"coordination": 3.6, "bond_A": 1.941, "bader_charge_e": -1.7}}}, "gap_eV": {"r²SCAN+rVV10": 1.02, "HSE06": 1.81}}}}, "lowest_free_path_found": {"search": "PET-MAD relaxed 10 paths, towards 1 reversed state. The one that was kept, by its r²SCAN+rVV10 top, began as the route by the layered hexagonal structure, taken by single columns. It has 20 high summits in PET-MAD, of which r²SCAN+rVV10 refined 1.", "barrier_meV_per_formula_unit": {"r²SCAN+rVV10": 104.3, "r²SCAN": 98.1, "PBEsol": 97.1, "LDA": 104.4, "HSE06": 94.0}, "r²SCAN+rVV10": {"barrier_eV_per_cell": 5.01, "barrier_over_the_lowest_uniform_one": 0.25, "columns_at_the_top": {"under a fifth of the way": 7, "on their way": 2, "over four fifths of the way": 15}}, "top": {"r²SCAN+rVV10": {"a_A": 3.198, "c_A": 5.269, "c_over_a": 1.647, "mean_u": 0.5379, "least_and_most_buckling_of_a_column_A": [-0.72, 0.72], "volume_per_cation_site_A3": 23.34, "by_element": {"Ga": {"coordination": 3.9, "bond_A": 1.935, "bader_charge_e": 1.66}, "N": {"coordination": 3.9, "bond_A": 1.935, "bader_charge_e": -1.66}}}, "gap_eV": {"r²SCAN+rVV10": 1.08, "HSE06": 1.92}}}, "changes": {"from": "GaN, stress-free", "the barrier to uniform reversal by the layered hexagonal structure, in meV per formula unit": {"r²SCAN+rVV10": -72.5, "r²SCAN": -71.2, "PBEsol": -69.4, "LDA": -73.0, "HSE06": -69.7, "methods_agree_on_the_sign": "yes"}, "the barrier on the lowest free path found, in meV per formula unit": {"r²SCAN+rVV10": -21.9, "r²SCAN": -21.9, "PBEsol": -21.4, "LDA": -22.2, "HSE06": -22.4, "methods_agree_on_the_sign": "yes"}, "the polarisation that reverses by the layered hexagonal structure, in μC/cm²": {"r²SCAN+rVV10": -5.2, "r²SCAN": -5.3, "PBEsol": -5.2, "LDA": -5.4, "methods_agree_on_the_sign": "yes"}}, "r²SCAN+rVV10_structure_at_the_top_by_the_layered_hexagonal_structure": {"cell_A": [[9.929, 0.0, 0.0], [0.0, 11.465, 0.0], [0.0, 0.0, 9.364]], "fractional_positions": {"Ga": "0.9976 0.9965 0.9695; 0.1697 0.2301 0.9696; 0.9995 0.1677 0.2126; 0.1719 0.4196 0.2376; 0.0016 0.0006 0.4695; 0.1672 0.2478 0.4695; 0.9994 0.1677 0.7265; 0.1718 0.4196 0.7013; 0.9839 0.5120 0.9694; 0.1677 0.7570 0.9696; 0.0028 0.6696 0.2129; 0.1678 0.9163 0.2251; 0.9974 0.5012 0.4695; 0.1729 0.7470 0.4695; 0.0028 0.6697 0.7261; 0.1678 0.9163 0.7140; 0.3368 0.9948 0.9695; 0.5073 0.2474 0.9696; 0.3377 0.1670 0.2119; 0.4932 0.4194 0.1888; 0.3340 0.0009 0.4696; 0.5003 0.2560 0.4695; 0.3376 0.1670 0.7272; 0.4932 0.4194 0.7504; 0.5019 0.7520 0.9695; 0.3334 0.6603 0.1872; 0.5007 0.9148 0.2231; 0.3446 0.5057 0.4697; 0.4962 0.7483 0.4694; 0.3334 0.6603 0.7520; 0.5007 0.9147 0.7159; 0.6681 0.9999 0.9694; 0.8310 0.2488 0.9695; 0.6662 0.1669 0.2255; 0.8318 0.4171 0.2110; 0.6668 0.0001 0.4695; 0.8349 0.2524 0.4694; 0.6662 0.1669 0.7135; 0.8318 0.4171 0.7279; 0.6635 0.5012 0.9696; 0.8285 0.7532 0.9694; 0.6658 0.6665 0.2230; 0.8339 0.9168 0.2264; 0.6636 0.4987 0.4693; 0.8342 0.7479 0.4696; 0.6657 0.6664 0.7159; 0.8338 0.9168 0.7126", "N": "0.0010 0.0016 0.2230; 0.1682 0.2570 0.1862; 0.0040 0.1687 0.4693; 0.1614 0.4138 0.4697; 0.0011 0.0016 0.7160; 0.1680 0.2569 0.7528; 0.9947 0.1626 0.9698; 0.0076 0.4980 0.1877; 0.1684 0.7503 0.2170; 0.0032 0.6629 0.4696; 0.1668 0.9154 0.4695; 0.0075 0.4981 0.7512; 0.1684 0.7504 0.7222; 0.9971 0.6762 0.9695; 0.1662 0.9225 0.9695; 0.3340 0.0010 0.2257; 0.5010 0.2510 0.2183; 0.3311 0.1703 0.4697; 0.5039 0.4166 0.4695; 0.3340 0.0010 0.7133; 0.5010 0.2511 0.7209; 0.3416 0.1600 0.9695; 0.5046 0.4112 0.9696; 0.3332 0.5000 0.2400; 0.4996 0.7489 0.2154; 0.3346 0.6691 0.4696; 0.5006 0.9163 0.4695; 0.3331 0.4999 0.6994; 0.4995 0.7488 0.7236; 0.3321 0.6757 0.9696; 0.5037 0.9185 0.9694; 0.6674 0.0000 0.2238; 0.8343 0.2510 0.2246; 0.6670 0.1682 0.4695; 0.8360 0.4202 0.4695; 0.6674 0.0000 0.7152; 0.8344 0.2510 0.7143; 0.6710 0.1635 0.9695; 0.8307 0.4142 0.9695; 0.6664 0.5000 0.2153; 0.8346 0.7495 0.2267; 0.6658 0.6661 0.4695; 0.8350 0.9167 0.4696; 0.6663 0.4999 0.7237; 0.8345 0.7495 0.7122; 0.6681 0.6673 0.9695; 0.8323 0.9166 0.9694"}}, "run_times": ["one route's r²SCAN+rVV10 relaxations and elastic bands in our DFT code, with starts and steps from PET-MAD (94 atoms): 1,257 s on 8 vCPUs (Intel Xeon).", "a search for paths with PET-MAD, and its r²SCAN+rVV10 saddles in our DFT code, 2 runs (94 atoms): 2,240 to 6,190 s each on 16 vCPUs (AMD EPYC, Intel Xeon).", "r²SCAN+rVV10 single points in our DFT code, with a search for lower electronic states and Bader charges (94 atoms): 1,435 s on 8 vCPUs (Intel Xeon).", "the phases, bands and saddle relaxed again in r²SCAN, in our DFT code, with steps from PET-MAD (94 atoms): 1,056 s on 8 vCPUs (Intel Xeon).", "r²SCAN single points in our DFT code, with a search for lower electronic states (94 atoms): 334 s on 8 vCPUs (Intel Xeon).", "the phases, bands and saddle relaxed again in PBEsol, in our DFT code, with steps from PET-MAD (94 atoms): 1,193 s on 8 vCPUs (Intel Xeon).", "PBEsol single points in our DFT code, with a search for lower electronic states (94 atoms): 1,247 s on 8 vCPUs (Intel Xeon).", "the phases, bands and saddle relaxed again in LDA, in our DFT code, with steps from PET-MAD (94 atoms): 484 s on 8 vCPUs (Intel Xeon).", "LDA single points in our DFT code, with a search for lower electronic states (94 atoms): 818 s on 8 vCPUs (Intel Xeon).", "HSE06 single points in our DFT code, with a search for lower electronic states (94 atoms): 159 s on one H100.", "r²SCAN+rVV10 single points in our DFT code, with a search for lower electronic states and Berry phases (94 atoms): 292 s on 8 vCPUs (Intel Xeon).", "r²SCAN single points in our DFT code, with a search for lower electronic states and Berry phases (94 atoms): 228 s on 8 vCPUs (Intel Xeon).", "PBEsol single points in our DFT code, with a search for lower electronic states and Berry phases (94 atoms): 238 s on 8 vCPUs (Intel Xeon).", "LDA single points in our DFT code, with a search for lower electronic states and Berry phases (94 atoms): 327 s on 8 vCPUs (Intel Xeon)."]}